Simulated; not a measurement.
{"film": "amorphous InGaZnO₄ of low density (4.75 g/cm³)", "defect": "an oxygen vacancy", "series": "Oxygen vacancies in amorphous InGaZnO₄ of low density (4.75 g/cm³), from site to site", "method": "Plane-wave PAW DFT in our DFT code, at the one k-point (¼, ¼, ¼) and at the film's own fixed lattice. r²SCAN found the structures, with the middle of a smooth cutoff at 330 eV in the searches and then at 540 eV. HSE06, DD-PBE0 and HISS are single points at those structures, at 510 eV. DD-PBE0 has 1/ε∞ = 0.337 of exact exchange, by the film's calculated ε∞, and HISS is a double range-separated hybrid. An even number of electrons was relaxed without spin, and then tested for a lower magnetic state in r²SCAN, but in the hybrids only at saddles with a narrow gap. \"HSE06, relaxed\" is no single point, but has each structure converged again in HSE06. At each charge DFT relaxed starting structures about the site, and for a full shell that stayed there a learned potential proposed more. The lowest form at the site was taken, which needn't be the lowest in the cell. Where hops were searched, it then settled, step by step, into any lower minimum that it reaches with its electrons kept, either over less than 0.2 eV or, if that minimum is no hop away, by a way no higher than its lowest hop. Values are for the settled form unless they say otherwise. A vacancy lies at that O site of the perfect film which is left over when all O are matched to those by the least movement, so it can move while trapped electrons stay on some of the same metals. An ionised one often settles at another site, and its main level then includes that move. Annealing, which wasn't done, would let an ionised one find lower sites and the glass close up further about it, and so raise its levels. A formation energy has the Fermi level at the conduction edge, counts O from ½O₂ and H from ½H₂ at rest, and has Kumagai and Oba's correction for a charge's images. A level (q/q′) is the Fermi level at which those charges tie. Levels are counted from the same method's conduction edge in the perfect cell, with its atoms at rest, so a negative one is in the gap and a positive one in the band. That edge is at Γ, from a 2×2×2 mesh. Electrons that spread over more than a quarter of the atoms are the band's, and give no value. Atoms' shares and charges, lengths and harmonic wavenumbers are r²SCAN's. A free energy adds the ideal gas and three modes for each atom that comes or goes, and no other change in the film's vibrations or edges. To see whether the glass itself had relaxed, each full shell's form was undone, with any missing O put back in the best of up to 25 holes. A form one hop away wasn't, and may include such a gain. It's the end of one of the lowest few hops, and others may end lower. In, Ga and Zn count as bonded to O within 2.65, 2.35 and 2.5 Å, and to H within 2.45, 2.2 and 2.25. A bond to O is broken or made if it passes that by 0.15 Å on both sides. Coordinates are in Å from the O, the vacant site, the H or the middle of two H.", "film's_making": "The film is modelled by 8 cubic, periodic and stoichiometric cells of 168 atoms, with no surface and no hydrogen of their own. A learned potential cooled each from a melt, at 10 K/ps from 1,900 to 700 K, in a swollen box that it then released, which left it less dense, with wider voids. r²SCAN relaxed the cells to zero pressure, though a cube keeps a shear stress of about 1 GPa, and aged them: it put a vacancy (neutral, and +2) or a proton at each O, or a hydride beside each metal atom, relaxed, undid that and relaxed again, and kept any form that was over 0.04 eV lower with no O–O or metal–metal bond. A wider search can still find lower ones. A sputtered or ALD film isn't made so, and its structure may differ.", "known_errors": "At 34 sites r²SCAN's search was repeated with twice the effort and another seed. Of their 60 forms, 49 kept their energy within 0.05 eV. Seven came out lower, by up to 0.4 eV (about 30% of r²SCAN's gap), and four higher, by up to 0.75. Forms in five compositions were relaxed again in cells eight times as large, in r²SCAN at the lower cutoff and with no new search. Some bare vacancies then gave their electrons to the band, and fell by 0.4 to 1.5 eV (30% of r²SCAN's gap or more), so the small cell can hold forms that a film wouldn't. They were all three neutral ones whose filled level lay within 0.3 eV of the conduction edge, three of 13 from there to 0.7, and seven of nine at +1 within 0.6, but none of 13 deeper forms. With electrons kept at the defect, 39 levels moved by 0.05 eV (root mean square; 4% of that gap), and 81 formation energies by 0.06, but 20 others, in which more than five atoms move over 0.5 Å, by 0.18 (15%). At the same structures, 16 r²SCAN levels differed in VASP by 0.04 eV, and 40 formation energies by 0.07 (root mean squares; 3 and 5% of the gap). From each method's conduction edge, 29 levels lay on average 0.57 eV higher in r²SCAN than in the RPA with G₀W₀'s edge, and 0.40 higher in HSE06 (19 and 14% of G₀W₀'s gap). DD-PBE0's and HISS's differed from the RPA's by 2 and 5% of it (root mean squares), though their gaps are 17% wider. Where the ionised vacancy barely stays at its site, how far it settles depends on the search. ", "lab_check": "We found no measured thermodynamic level or formation energy of this defect in an amorphous film, so those and their trends with composition are unchecked. In crystalline ZnO, each method makes the vacancy deep, with no stable +1 charge, as is observed. Its filled level's depth there was 32% (1.0 eV) less than its absorption peak's energy in HSE06, which misses our bar of 0.8 eV, and 9 to 11% less in DD-PBE0 and HISS. With no bar set, 53 neutral vacancies' filled levels in amorphous InGaZnO₄ were compared with the mean optical depths of states in two sorts of transistor, which were put down to vacancies only by comparison with DFT. On average HSE06's were 17 and 31% too shallow, DD-PBE0's 36 and 13% too deep, and HISS's within 15%. HSE06's gap of amorphous InGaZnO₄ is 21% under measured ones, and DD-PBE0's and HISS's are 8 to 9% over.", "cell": {"atoms": "In24 Ga24 Zn24 O96", "side_Å": 13.74, "film's_density_g/cm³": 4.75}, "site": "cell 7, site 148 (InGaZn), an O that was chosen at random, apart from its cell's others", "that_O_in_the_perfect_film": {"its_metals_(and_how_many_O_each_has)": "Ga at 1.83 Å (4 O), Zn at 2.00 Å (4 O), In at 2.06 Å (5 O)", "Bader_charge_e": -1.28, "electron's_potential_energy_over_the_mean_at_O_eV": -0.08, "atoms_within_3.5_Å_xyz": "O 0.00 0.00 0.00; Ga -1.72 -0.63 -0.11; Zn 1.44 -0.35 1.34; In 1.26 0.48 -1.56; O 0.47 -1.90 2.19; O -1.67 -2.44 0.46; O -2.38 -0.27 -1.82; Ga 0.11 -2.96 0.68; O 2.45 1.76 -0.37; O 1.07 -2.81 -0.86; O -0.02 -0.77 -3.15; O 1.76 1.03 2.63; O -3.28 0.02 0.63; O 3.09 -1.19 0.81"}, "cell's_gap_eV": {"r²SCAN": 1.6, "HSE06": 2.69, "DD-PBE0": 4.22, "HISS": 3.55, "HSE06, relaxed": 2.76}, "calculated_static_permittivity_in_the_correction": 8.0, "charges": [{"charge": "+2", "starting_structures": "27, of which 11 went to another place or bonding", "has_settled_at_another_O_site": {"its_metals_(and_how_many_O_each_has)": "Ga at 1.89 Å (4 O), Zn at 2.01 Å (4 O), Zn at 2.03 Å (4 O), Ga at 2.08 Å (5 O)", "Bader_charge_e": -1.31, "electron's_potential_energy_over_the_mean_at_O_eV": -0.07}, "from_the_chosen_site_Å": 2.94, "film's_change": {"furthest_move": "O by 3.30 Å", "move_over_0.5_Å": "5 O, 5 Zn and 1 Ga", "bonds_broken": "2 Ga–O and 4 Zn–O", "bonds_made": "2 In–O, 2 Ga–O and 4 Zn–O"}, "atoms_within_3.5_Å_xyz": "Ga 0.22 -0.80 -1.46; O -1.41 -0.04 -1.12; O -0.81 -1.05 1.63; Zn -1.95 0.25 0.80; O 1.89 0.31 -1.24; Ga 0.87 -0.76 2.24; O 0.19 -2.56 -0.78; Zn 1.08 2.20 -1.17; O -1.37 2.00 1.37; O 2.19 -1.40 1.13; Ga 0.33 2.44 1.92; O 1.25 1.00 2.68; O 1.46 2.83 0.54; O -0.47 2.27 -2.31; Ga -2.06 1.37 -2.18; In -1.28 -2.96 0.93; O 0.58 -1.04 -3.22", "of_which_the_images'_correction_in_r²SCAN_eV": 0.53}, {"charge": "+1", "starting_structures": "4, of which 1 gave electrons to the conduction band", "trapped_electrons": {"of_the_highest_filled_level": "In with 4 O has 32% (and gains 0.51 e), Zn with 3 O has 11% (and gains 0.12 e)", "closest_of_those_metals": "In–Zn at 2.83 Å, against 3.03 in the perfect film"}, "film's_change": {"furthest_move": "O by 1.44 Å", "move_over_0.5_Å": "2 O", "bonds_broken": "1 Ga–O", "bonds_made": "1 Ga–O"}, "trapped_electrons'_Kohn–Sham_level_eV": {"r²SCAN": -1.01, "HSE06": -1.62, "DD-PBE0": -2.96, "HISS": -2.18, "HSE06, relaxed": -1.6}, "of_which_the_images'_correction_in_r²SCAN_eV": 0.15}, {"charge": "0", "starting_structures": "30", "trapped_electrons": {"of_the_highest_filled_level": "In with 4 O has 18% (and gains 0.63 e), Ga with 3 O has 18% (and gains 0.58 e)", "closest_of_those_metals": "In–Ga at 2.95 Å, against 3.49 in the perfect film"}, "film's_change": {"furthest_move": "Zn by 0.41 Å"}, "atoms_within_3.5_Å_xyz": "In 0.99 0.41 -1.29; Ga -1.59 -0.53 -0.23; Zn 1.76 -0.48 1.57; O 0.49 -1.84 2.12; O -1.64 -2.37 0.39; O 2.41 1.70 -0.27; Ga 0.11 -2.96 0.65; O -2.41 -0.27 -1.91; O 1.09 -2.80 -0.86; O -3.19 0.05 0.56; O 1.72 1.07 2.64; O -0.09 -0.85 -3.24; O 2.64 -0.83 -2.07", "trapped_electrons'_Kohn–Sham_level_eV": {"r²SCAN": -1.48, "HSE06": -2.17, "DD-PBE0": -3.51, "HISS": -2.75, "HSE06, relaxed": -2.18}, "a_lower_form_one_hop_away": {"hop": "the vacancy moves", "barrier_in_r²SCAN_eV": 1.46}}], "notes": ["At charge +2, a plain relaxation, as the O left it, took the vacancy to another site, and lower than its form at the chosen site settled, so it settled from there instead."], "note_on_the_runs": "A run of rough relaxations has up to four, with the time of all and the steps of the longest.", "run_times": ["rough r²SCAN relaxations of a search, in our DFT code, 32 runs (167 to 168 atoms): 66 to 1,043 s each on 8 vCPUs (AMD EPYC).", "relaxations with a learned potential, and not DFT, 2 runs (167 atoms): 7 s each on one shared H100.", "r²SCAN relaxation and single point, in our DFT code, 5 runs (167 to 168 atoms): 167 to 394 s each on 8 vCPUs (AMD EPYC).", "single points in HSE06, DD-PBE0, HISS, with the search for lower states, in our DFT code, 2 runs (167 atoms): 45 to 53 s each on one H100.", "HSE06 relaxation and single point, in our DFT code (167 atoms): 30 s on one H100.", "rough r²SCAN relaxations of a search, in our DFT code, 9 runs (167 to 168 atoms): 160 to 1,944 s each on 4 vCPUs (AMD EPYC, Intel Xeon).", "HSE06 relaxation and single point, in our DFT code, 4 runs (167 to 168 atoms): 26 to 48 s each on one H200.", "single points in HSE06, DD-PBE0, HISS, with the search for lower states, in our DFT code, 3 runs (167 to 168 atoms): 43 to 107 s each on one H200.", "the molecule O₂ in each method, in our DFT code (2 atoms): 75 s on one H200.", "r²SCAN force constants by finite differences, in our DFT code (168 atoms): 261 s on 8 vCPUs (AMD EPYC).", "rough r²SCAN relaxations of a search, in our DFT code (168 atoms): 10 s on one H200.", "r²SCAN relaxation and single point, in our DFT code (168 atoms): 15 s on one H100.", "single points in r²SCAN, HSE06, DD-PBE0, HISS, with the search for lower states, in our DFT code (168 atoms): 132 s on one H200.", "single points in HSE06, with the search for lower states, in our DFT code (168 atoms): 40 s on one H200."]}